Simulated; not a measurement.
{"title": "Sb in place of Si, by its depth in Si(001)-2×1, with its top layer of P", "sort": "surface segregation", "process": "epitaxy on Si from the vapour, or its doping, pretreatment or contamination", "equation": "Sb (deep) + Si (shallow) → Sb (shallow) + Si (deep)", "surface": "Si(001)-2×1, with its top layer of P: rows of dimers, eight to a cell. It is clean.", "series": [{"series": "surface segregation, as the dopant changes (crystal: Si; face: (001)-2×1; cover: none; top layers: with its top layer of P; where the dopant replaces only Si, whose outermost layer is the buried second one)", "what_changes": "the dopant", "here": "Sb"}, {"series": "surface segregation, as the top layers change (dopant: Sb; crystal: Si; face: (001)-2×1; cover: none)", "what_changes": "the top layers", "here": "with its top layer of P, where the dopant replaces only Si, whose outermost layer is the buried second one"}], "method": {"slab": "The slab has 14 atomic layers, and was built at the bulk's r²SCAN+rVV10 lattice constants. Its lowest two layers are held, as is the underside's ending of H. The top's reconstruction and cover were chosen, and weren't tested against others. The dopant was relaxed from the lattice's sites. No other form, such as an interstitial, was searched for. For this record DFT relaxed all but the 64 held atoms of the slab's 256 (Si₂₀₇SbP₁₆H₃₂), in a periodic cell of 15.37 by 15.37 Å at 90° (2.36 nm²) that is 32.5 Å high. Any DFT that went into making the slab beforehand, as for its lattice constants, was done in our DFT code, another plane-wave PAW code.", "dft": "Plane-wave PAW DFT in VASP 6.6.1, with a cutoff of 500 eV, the single k-point (0.25, 0.25), Gaussian smearing of 0.02 eV and a dipole correction. The PAW datasets are VASP's H_GW, P_h, Sb_GW and Si, whose projectors are applied in real space on slabs. Structures were converged on r²SCAN+rVV10's own forces, to 0.03 eV/Å unless a doubt says otherwise, by our optimiser, in which a learned potential only chooses the next point. Each energy is then a single point from a fresh start, with its total moment held at a whole number. Where a closed shell on a slab had orbitals that polarise easily, or a narrow gap, a start with opposed moments was tried too, and a triplet if that won, if the gap was narrow or, in r²SCAN+rVV10, if one atom had filled and empty levels close together. A molecule with a small gap was tried at other total moments. Other methods began from r²SCAN+rVV10's moments, and on a slab kept an open shell's total. The lowest state is given, and that search can miss a lower one. The values in HSE06-D3(BJ), rev-vdW-DF2 and RPBE are such single points on r²SCAN+rVV10's structures, and not those methods' own minima or saddles. RPBE has no dispersion term, so can put a state that dispersion binds, as it does a large adsorbed molecule, far too high. Short launches in RPBE start each run, seed its spins, and print the charges of r²SCAN+rVV10's orbitals, which they then hold still. Their energies and forces, of which VASP can warn, aren't used.", "search": "Each slab was relaxed by DFT from the built lattice, with no search for rebuilt forms, so a lower form may exist."}, "known_errors": ["This sort of step missed our check against measurements. Against 6 measured segregation enthalpies on Si(001) and Ge(001), r²SCAN+rVV10 was off by 0.29 eV on average (53% of their mean size), and too low in 4. On the same structures the error was 0.30 eV (53%) in HSE06-D3(BJ), 0.26 eV (47%) in rev-vdW-DF2, 0.28 eV (51%) in RPBE. Of 9 differences over 0.3 eV between those cases, r²SCAN+rVV10 had the right sign in 8, and was off by 0.39 eV (72%) on average. The references are all one laboratory's, from growth that may not have reached equilibrium, and no compound was checked. These checks, and any counts of repeated searches, are from calculations in our DFT code, another code. On our DFT code's structures for 81 cases, VASP's barriers and energies differed from that code's by a mean 0.016 eV in r²SCAN+rVV10 (1.4% of their mean size), by 0.009 eV or less in HSE06-D3(BJ) and RPBE (under 1%), and by 0.031 eV in rev-vdW-DF2 (3%). In the 38 quickest of 64 cases that were repeated whole, r²SCAN+rVV10's values differed by a median 0.013 eV (1%). But three of those searches ended with another path or site, and had values up to fourfold, or 1.5 eV, apart.", "In our DFT code, a finer k-mesh moved barriers and reaction energies by under 0.01 eV on average (under 1%), and by 0.17 eV at most.", "Segregation energies can depend more on the k-mesh than that average, where the dopant gives a carrier. A dopant can also give its carrier to the surface's own states, and its energy then needn't have levelled off by the deep reference's layer. Those tests were in our DFT code.", "Energies are electronic ones, extrapolated to no smearing, with no zero-point, thermal or entropy terms and no spin–orbit coupling. They hold for this slab and coverage, and the slab's size wasn't varied for this case."], "doubts": ["Some of these results are doubtful; see the notes after them."], "values": [{"quantity": "segregation energy to the second atomic layer", "definition": "The neutral slab's energy with the Sb atom there, less that with it in the ninth atomic layer, so it's negative where the shallower site is favoured. There is one Sb atom to 236 Å² of the face, so neither state is the dilute bulk's.", "eV": {"r²SCAN+rVV10": -0.56, "HSE06-D3(BJ)": -0.53, "rev-vdW-DF2": -0.53, "RPBE": -0.55}, "agreement": "The slab's 3 methods with dispersion agree on the sign, and span 0.03 eV, or 5% of r²SCAN+rVV10's value. RPBE, without dispersion, has the same sign as r²SCAN+rVV10."}, {"quantity": "segregation energy to the third atomic layer (between the dimer rows)", "definition": "As for the value before, at this site.", "eV": {"r²SCAN+rVV10": -0.33, "HSE06-D3(BJ)": -0.37, "rev-vdW-DF2": -0.25, "RPBE": -0.24}, "agreement": "The slab's 3 methods with dispersion agree on the sign, and span 0.12 eV, or 36% of r²SCAN+rVV10's value. RPBE, without dispersion, has the same sign as r²SCAN+rVV10."}, {"quantity": "segregation energy to the third atomic layer (under a dimer row)", "definition": "As for the value before, at this site.", "eV": {"r²SCAN+rVV10": 0.15, "HSE06-D3(BJ)": 0.08, "rev-vdW-DF2": 0.18, "RPBE": 0.22}, "agreement": "The slab's 3 methods with dispersion agree on the sign, and span 0.10 eV, or 67% of r²SCAN+rVV10's value. RPBE, without dispersion, has the same sign as r²SCAN+rVV10."}, {"quantity": "segregation energy to the fourth atomic layer (between the dimer rows)", "definition": "As for the value before, at this site.", "eV": {"r²SCAN+rVV10": -0.22, "HSE06-D3(BJ)": -0.28, "rev-vdW-DF2": -0.15, "RPBE": -0.12}, "agreement": "The slab's 3 methods with dispersion agree on the sign, and span 0.13 eV, or 59% of r²SCAN+rVV10's value. RPBE, without dispersion, has the same sign as r²SCAN+rVV10."}, {"quantity": "segregation energy to the fourth atomic layer (under a dimer row)", "definition": "As for the value before, at this site.", "eV": {"r²SCAN+rVV10": 0.1, "HSE06-D3(BJ)": -0.02, "rev-vdW-DF2": 0.16, "RPBE": 0.22}, "agreement": "The slab's 3 methods with dispersion lie on both sides of zero, and span 0.18 eV. RPBE, without dispersion, has the same sign as r²SCAN+rVV10."}, {"quantity": "segregation energy to the sixth atomic layer", "definition": "As for the value before, at this site.", "eV": {"r²SCAN+rVV10": -0.03, "HSE06-D3(BJ)": -0.11, "rev-vdW-DF2": 0.01, "RPBE": 0.05}, "agreement": "The slab's 3 methods with dispersion lie on both sides of zero, and span 0.12 eV."}], "notes": ["HSE06-D3(BJ)'s values, and any that build on them, are less sure for the state “Sb in the third atomic layer (between the dimer rows)”, the state “Sb in the third atomic layer (under a dimer row)”, the state “Sb in the fourth atomic layer (between the dimer rows)”, the state “Sb in the fourth atomic layer (under a dimer row)”, the state “Sb in the sixth atomic layer” and the state “Sb in the ninth atomic layer”, where r²SCAN+rVV10's gap is under 0.3 eV, since exact exchange on so few k-points can open a false gap.", "HSE06-D3(BJ)'s exact exchange is on VASP's coarser grid (PRECFOCK = Fast). "], "states": {"about": "All of these are r²SCAN+rVV10's, unless a key names another method. An atom's number is its place in the cell, and a bonded neighbour is any atom within about 1.3 times the sum of the covalent radii, which at a saddle can be a mere contact. An atom's moment is that within its Voronoi cell. A slab's gap and edges are those of the whole thin slab at its k-points, surface states and underside included, so they aren't the material's own. Those points omit Γ, so they can overstate even the slab's gap, and serve only to compare states. The dipole is the whole cell's, and is positive where its positive end is on top. Bader's charges are left out where their basins were doubtful, and on a slab with covalent bonds between like atoms, where their signs can mislead. Hirshfeld's are on another scale, and are usually several times smaller. ", "each": [{"state": "Sb in the second atomic layer", "formula": "Si₂₀₇SbP₁₆H₃₂", "forms_relaxed_by_dft": 5, "bonded_neighbours_Å": {"Sb23": "Si39 2.59, Si38 2.67, P11 2.72, P7 2.72"}, "hirshfeld_charges_e": {"Sb23": 0.17}, "moments_muB": {"cell": 1.0, "P7": 0.19, "P11": 0.18, "Sb23": 0.11, "Si38": 0.11}, "gap_eV": {"r²SCAN+rVV10": 0.39, "HSE06-D3(BJ)": 0.62}, "band_edges_from_the_vacuum_eV": {"r²SCAN+rVV10": {"highest_filled": -5.24, "lowest_empty": -4.86}, "HSE06-D3(BJ)": {"highest_filled": -5.33, "lowest_empty": -4.71}}, "dipole_e_Å": -1.07, "positions_Å": "P7 8.67 3.49 24.75; P11 8.66 8.05 24.74; Sb23 7.73 5.77 23.59; Si38 5.60 5.77 21.99; Si39 9.59 5.77 21.78"}, {"state": "Sb in the third atomic layer (between the dimer rows)", "formula": "Si₂₀₇SbP₁₆H₃₂", "forms_relaxed_by_dft": 2, "bonded_neighbours_Å": {"Sb38": "Si58 2.61, Si54 2.61, Si23 2.64, Si22 2.64"}, "hirshfeld_charges_e": {"Sb38": 0.14}, "moments_muB": {"cell": 1.0}, "gap_eV": {"r²SCAN+rVV10": 0.09, "HSE06-D3(BJ)": 0.15}, "band_edges_from_the_vacuum_eV": {"HSE06-D3(BJ)": {"highest_filled": -4.65, "lowest_empty": -4.5}}, "dipole_e_Å": -1.06, "positions_Å": "Si22 3.39 5.77 23.35; Si23 8.14 5.77 23.35; Sb38 5.76 5.77 22.21; Si54 5.76 3.70 20.61; Si58 5.76 7.83 20.61"}, {"state": "Sb in the third atomic layer (under a dimer row)", "formula": "Si₂₀₇SbP₁₆H₃₂", "forms_relaxed_by_dft": 2, "bonded_neighbours_Å": {"Sb39": "Si55 2.51, Si59 2.51, Si24 2.52, Si23 2.53"}, "hirshfeld_charges_e": {"Sb39": 0.11}, "moments_muB": {"cell": 1.0}, "gap_eV": {"r²SCAN+rVV10": 0.08, "HSE06-D3(BJ)": 0.14}, "band_edges_from_the_vacuum_eV": {"HSE06-D3(BJ)": {"highest_filled": -4.63, "lowest_empty": -4.49}}, "dipole_e_Å": -1.08, "positions_Å": "Si23 7.80 5.76 23.38; Si24 11.41 5.77 23.38; Sb39 9.60 5.77 21.61; Si55 9.61 3.66 20.24; Si59 9.60 7.87 20.24"}, {"state": "Sb in the fourth atomic layer (between the dimer rows)", "formula": "Si₂₀₇SbP₁₆H₃₂", "forms_relaxed_by_dft": 2, "bonded_neighbours_Å": {"Sb58": "Si74 2.59, Si75 2.59, Si42 2.60, Si38 2.60"}, "hirshfeld_charges_e": {"Sb58": 0.15}, "moments_muB": {"cell": 1.0}, "gap_eV": {"r²SCAN+rVV10": 0.06, "HSE06-D3(BJ)": 0.11}, "band_edges_from_the_vacuum_eV": {"HSE06-D3(BJ)": {"highest_filled": -4.62, "lowest_empty": -4.51}}, "dipole_e_Å": -1.12, "positions_Å": "Si38 5.76 5.60 22.27; Si42 5.76 9.77 22.27; Sb58 5.76 7.69 20.72; Si74 3.77 7.69 19.07; Si75 7.76 7.69 19.07"}, {"state": "Sb in the fourth atomic layer (under a dimer row)", "formula": "Si₂₀₇SbP₁₆H₃₂", "forms_relaxed_by_dft": 2, "bonded_neighbours_Å": {"Sb59": "Si39 2.51, Si43 2.51, Si75 2.54, Si76 2.54"}, "hirshfeld_charges_e": {"Sb59": 0.13}, "moments_muB": {"cell": 1.0}, "gap_eV": {"r²SCAN+rVV10": 0.06, "HSE06-D3(BJ)": 0.12}, "band_edges_from_the_vacuum_eV": {"HSE06-D3(BJ)": {"highest_filled": -4.63, "lowest_empty": -4.51}}, "dipole_e_Å": -1.11, "positions_Å": "Si39 9.60 5.60 21.76; Si43 9.60 9.78 21.76; Sb59 9.60 7.69 20.37; Si75 7.41 7.69 19.09; Si76 11.79 7.69 19.09"}, {"state": "Sb in the sixth atomic layer", "formula": "Si₂₀₇SbP₁₆H₃₂", "forms_relaxed_by_dft": 2, "bonded_neighbours_Å": {"Sb87": "Si102 2.55, Si75 2.56, Si71 2.56, Si103 2.58"}, "hirshfeld_charges_e": {"Sb87": 0.14}, "moments_muB": {"cell": 1.0}, "gap_eV": {"r²SCAN+rVV10": 0.0, "HSE06-D3(BJ)": 0.08}, "dipole_e_Å": -1.17, "positions_Å": "Si71 7.61 3.68 19.32; Si75 7.61 7.85 19.32; Sb87 7.63 5.77 17.84; Si102 5.59 5.77 16.31; Si103 9.78 5.76 16.41"}, {"state": "Sb in the ninth atomic layer", "formula": "Si₂₀₇SbP₁₆H₃₂", "forms_relaxed_by_dft": 2, "bonded_neighbours_Å": {"Sb139": "Si122 2.56, Si151 2.56, Si155 2.56, Si123 2.57"}, "hirshfeld_charges_e": {"Sb139": 0.14}, "moments_muB": {"cell": 1.0}, "gap_eV": {"r²SCAN+rVV10": 0.03, "HSE06-D3(BJ)": 0.06}, "dipole_e_Å": -1.19, "positions_Å": "Si122 5.59 7.69 15.22; Si123 9.78 7.68 15.30; Sb139 7.71 7.69 13.78; Si151 7.70 5.60 12.30; Si155 7.69 9.77 12.30"}]}, "notes_on_the_results": {"doubts": ["As DFT relaxed the state “Sb in the third atomic layer (under a dimer row)”, P8–Sb39 and P11–Sb39 parted.", "In the state “Sb in the sixth atomic layer” and the state “Sb in the ninth atomic layer” the slab has no gap over its k-points, as where a carrier spreads through it, so its total moment is only the one that was imposed. "]}, "run_times": ["r²SCAN+rVV10 relaxation in VASP, with the learned potential PET-MAD choosing the steps, 17 runs (256 atoms): 6,653 to 23,495 s each on 32 vCPUs (AMD EPYC, Intel Xeon).", "r²SCAN+rVV10 single point in VASP, after a rough start in RPBE, 17 runs (256 atoms): 2,494 to 13,215 s each on 32 vCPUs (AMD EPYC, Intel Xeon).", "rev-vdW-DF2 single point in VASP, after a rough start in RPBE, 7 runs (256 atoms): 1,854 to 4,786 s each on 32 vCPUs (AMD EPYC, Intel Xeon).", "RPBE single point in VASP, after a rough start in RPBE, 7 runs (256 atoms): 1,219 to 4,757 s each on 32 vCPUs (AMD EPYC, Intel Xeon).", "a single point in VASP, with no result as it passed its time limit: 54,004 s on 32 vCPUs (Intel Xeon).", "HSE06-D3(BJ) single point in VASP, after a rough start in RPBE, 7 runs (256 atoms): 11,883 to 53,812 s each on 32 vCPUs (AMD EPYC, Intel Xeon)."]}